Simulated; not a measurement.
{"formula": "Rb2NaAgBr4", "space_group": "Imma", "property": "band gap", "method": {"name": "HSE06, without phonons or spin–orbit coupling, but for the values that name the coupling", "program": "dft", "known_error": "In our tests on 80 compounds of Cu or Ag, HSE06 missed the measured gap by 0.35 eV on average, and was usually too narrow."}, "notes": ["Coordinates of k are in the reciprocal axes of the conventional cell."], "structure": {"cell": {"a": 8.857, "b": 8.957, "c": 12.614}, "sites": [["Rb", "4a", 0, 0, 0], ["Rb", "4c", 0.25, 0.25, 0.25], ["Na", "4d", 0.25, 0.25, 0.75], ["Ag", "4b", 0, 0, 0.5], ["Br", "8h", 0, 0.0263, 0.734], ["Br", "8i", 0.2177, 0.25, 0.5126]], "relaxed_in": "r²SCAN+rVV10", "starting_structure": "a calculated one from the Alexandria database"}, "values": {"band_gap_eV": 3.95, "gap_type": "indirect", "valence_top_at": "zone-boundary point k = (0.5, 0, 0.5)", "conduction_bottom_at": "Γ", "least_direct_gap_eV": 4.09, "least_direct_gap_at": "Γ", "band_gap_with_spin_orbit_eV": 3.92}, "ground_state": {"method": "r²SCAN+rVV10", "program": "dft", "energy_above_hull_meV_per_atom": 55, "band_gap_eV": 3.1, "magnetic_order": "none"}, "notes_on_the_results": {"notes": ["The gap with spin–orbit coupling is HSE06's, less the 0.03 eV that the coupling takes from the gap in r²SCAN on this structure.", "The remaining notes are on the crystal's structure and ground state.", "The crystal's relaxation began in space group C2/c with 16 atoms in the primitive cell, and ended within 0.03 Å of the higher symmetry of space group Imma."]}, "run_times": {"this_property": ["HSE06 single point with band energies (16 atoms, 16 k-points, bands at 3 k-points): 17 s on 16 vCPUs (AMD EPYC).", "r²SCAN single point, 2 runs (16 atoms): 12 s (3×3×3 k-mesh) and 21 s (72 k-points) on 4 vCPUs (Intel Xeon).", "r²SCAN single point with band energies (16 atoms, 3×3×3 k-mesh, bands at 56 k-points): 14 s on 16 vCPUs (Intel Xeon).", "r²SCAN single point with band energies, 2 runs (16 atoms, 3×3×3 k-mesh): 16 s (bands at 11 k-points) and 20 s (bands at 20 k-points) on 4 vCPUs (Intel Xeon).", "r²SCAN+SOC single point with band energies (16 atoms, 3×3×3 k-mesh, with a search for the band edges over many further k-points): 25 s on 16 vCPUs (Intel Xeon).", "Together these used 20 vCPU-minutes.", "Of these, the runs added for a study of the band edges with spin–orbit coupling (methods run: r²SCAN, r²SCAN+SOC) used 15 vCPU-minutes.", "A calculation may also rest on runs that weren't added for it."]}}